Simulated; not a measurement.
{"formula": "Li2SiSeS2", "space_group": "Cmc2_1", "property": "refractive index and optical absorption", "method": {"name": "r²SCAN by independent particles, moved to HSE06's gap, without excitons, local fields, phonons or spin–orbit coupling", "program": "dft", "known_error": "In our tests on 54 crystals with direct gaps over 1.2 eV, it missed the refractive index measured below the gap by 3% on average, while Abbe numbers were about a quarter too high, and absorption near the edge was often only half the measured."}, "notes": ["The onsets share the error of HSE06's gap. In our tests on 150 semiconductors to which it gave 1 to 4 eV, HSE06 missed the measured gap by 0.3 eV on average, and was up to about 1 eV too narrow in ionic ones.", "Coordinates of k are in the reciprocal axes of the conventional cell.", "The remaining notes are on the crystal's structure and ground state.", "The gap in r²SCAN is typically 20 to 30% too narrow, by our tests."], "values": {"refractive_index_at_long_wavelengths": 2.11, "electronic_permittivity": 4.45, "refractive_index_at_589_nm": 2.18, "refractive_index_at_589_nm_by_polarisation": {"along a": 2.15, "along b": 2.16, "along c": 2.24}, "birefringence_at_long_wavelengths": 0.069, "birefringence_at_589_nm": 0.086, "abbe_number": 21, "onset_of_direct_absorption_at_1_per_μm_eV": 4.18, "onset_above_band_gap_eV": 0.22, "onset_of_direct_absorption_at_10_per_μm_eV": 4.69, "direct_absorption_at_589_nm_per_μm": 0, "efficiency_of_an_ideal_solar_cell_0.5_μm_thick_by_direct_absorption_percent": 0.0}, "structure": {"cell": {"a": 11.612, "b": 6.856, "c": 6.245}, "sites": [["Li", "8b", 0.1727, 0.1474, 0], ["Si", "4a", 0, 0.3279, 0.4669], ["Se", "4a", 0, 0.351, 0.8454], ["S", "8b", 0.1525, 0.1887, 0.3824]], "relaxed_in": "r²SCAN", "starting_structure": "a guess, made by putting other elements into another crystal's structure, and relaxing or resizing it with learned potentials"}, "ground_state": {"method": "r²SCAN", "program": "dft", "energy_above_hull_meV_per_atom": 1, "magnetic_order": "none"}, "notes_on_the_results": {"notes": ["Every transition is moved up by 0.63 eV, which makes the least direct gap 4.03 eV, as in HSE06. The band gap in HSE06 is 3.96 eV, and without phonons nothing is absorbed between the two.", "The transition across r²SCAN's least direct gap, at a point near k = (1, 0.29, 0.33), is weak: its Kane energy 2|p|²/m is 0.17 eV, as a mean over polarisations (0.51 along a, 0.00 along b and 0.00 along c). The first transition at that point whose mean Kane energy is 1 eV or more lies 1.76 eV higher.", "Some polarisation reaches 1 per μm at 4.05 eV, and at 4.53 eV all of them do, a spread of 0.48 eV. By axis, it is first reached at 4.05 eV along a, 4.53 eV along b and 4.31 eV along c.", "Up to 11 eV, the mean ε₂, smoothed by 0.1 eV, has peaks of 4.9 at 5.0 eV and 7.7 at 7.2 eV."]}, "run_times": {"this_property": ["HSE06 single point with band energies (12 atoms, 3×3×3 k-mesh, bands at 8 k-points): 17 s on 16 vCPUs (AMD EPYC).", "r²SCAN single point with independent-particle optics (12 atoms, 72 k-points, 36-point k-mesh for the optics, 86 bands, k·p interpolation between the k-points): 37 s on 4 vCPUs (AMD EPYC).", "r²SCAN single point with independent-particle optics (12 atoms, 72 k-points, 1 k-point for the optics, 23 empty bands): 14 s on 4 vCPUs (AMD EPYC).", "Together these used 7.9 vCPU-minutes."]}}